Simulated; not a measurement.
{"formula": "Ba2UO2(PO4)2", "space_group": "P-1", "property": "Bader charges", "method": {"name": "r²SCAN, with Bader's analysis of the density", "program": "our DFT code", "known_error": "In our tests on over 100 crystals, our DFT code's and VASP's mean charges of an element differed by 0.01 e in the median, and by about 0.3 e at most, in perchlorates, where our DFT code's match a calculation with all the electrons."}, "notes": ["Sites are numbered by element in the order of the structure's list, and are given only where an element's atoms differ by 0.05 e or more.", "A Bader charge is not an oxidation state: in a salt it's usually smaller, and in an alloy it also counts how the atoms share the space.", "Our own script averages the atoms' charges, and gives any maximum of the density on a bond between two like atoms of a non-metal or metalloid to those atoms.", "The values leave out spin–orbit coupling.", "The remaining notes are on the crystal's structure and ground state.", "Where empty 5f levels set the gap, that in r²SCAN can be far narrower than a hybrid functional's, and we haven't tested it against measurement.", "With spin–orbit coupling a gap in r²SCAN is usually too narrow, so it needn't be nearer the real one than the gap without."], "structure": {"cell": {"a": 6.755, "b": 8.674, "c": 9.163, "alpha": 105.51, "beta": 94.42, "gamma": 110.27}, "sites": [["Ba", "2i", 0.15, 0.0455, 0.2609], ["Ba", "2i", 0.1844, 0.5803, 0.8066], ["U", "2i", 0.4974, 0.7462, 0.2876], ["P", "2i", 0.2089, 0.821, 0.5298], ["P", "2i", 0.2258, 0.3086, 0.0364], ["O", "2i", 0.0019, 0.8086, 0.9617], ["O", "2i", 0.0572, 0.7212, 0.6154], ["O", "2i", 0.1426, 0.7391, 0.3517], ["O", "2i", 0.2071, 0.008, 0.5735], ["O", "2i", 0.2471, 0.5017, 0.1016], ["O", "2i", 0.2546, 0.2855, 0.8656], ["O", "2i", 0.3934, 0.2733, 0.1268], ["O", "2i", 0.4421, 0.834, 0.5619], ["O", "2i", 0.4133, 0.388, 0.6269], ["O", "2i", 0.4298, 0.8676, 0.1735]], "relaxed_in": "r²SCAN", "starting_structure": "a measured one from the Crystallography Open Database"}, "values": {"mean_charges_e": {"Ba": 1.71, "U": 3.07, "P": 3.86, "O": -1.42}, "charges_of_unlike_sites_e": {"O1": -1.57, "O2": -1.57, "O3": -1.53, "O4": -1.5, "O5": -1.51, "O6": -1.51, "O7": -1.57, "O8": -1.53, "O9": -0.94, "O10": -0.96}, "mean_basin_volumes_Å3": {"Ba": 25.0, "U": 14.6, "P": 2.9, "O": 16.3}}, "ground_state": {"method": "r²SCAN", "program": "our DFT code", "energy_above_hull_meV_per_atom": 0, "magnetic_order": "none"}, "run_times": {"this_property": ["Our DFT code, r²SCAN single point with Bader charges (30 atoms, 96 k-points): 42 s on 16 vCPUs (AMD EPYC)."]}}